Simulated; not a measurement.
{"formula": "Na2LiAlF6", "space_group": "P2_1/c", "property": "phonon spectrum", "method": {"name": "harmonic phonons by finite displacements in r²SCAN", "program": "The DFT code for the forces and phonopy 4.13 for the interpolation, with our own scripts for the force constants and sums", "known_error": "In our tests of r²SCAN on insulators without moments, the highest optical frequency at Γ, without any longitudinal shift, was typically 1.3% from the measured one (91 crystals) and the entropy at 298 K 1.2% (62), with nine in ten within about 6 and 4%, but one soft polar mode was 30% too low."}, "notes": ["The force constants are from frozen waves at 8 distinct wavevectors, on a superlattice that is at least 10 Å across.", "The LO–TO splitting is from Born charges and ε∞ found by perturbation theory with r²SCAN.", "The optical frequencies at Γ are without the shift of the longitudinal modes.", "The sums over the modes are given whether or not the crystal survives to each temperature, and leave out anharmonicity and thermal expansion.", "An instability between the calculated wavevectors could be missed, as could a weak one to a uniform strain.", "The Debye temperature is that of a Debye spectrum with the same mean frequency, and can lie far from the usual one, which rests on the sound waves.", "The dispersion's lines are in the reciprocal axes of the conventional cell, and run from Γ up to the wave that doubles the primitive cell. A point with * is interpolated, which is least sure for the lowest branches, and can make a real mode imaginary. At ζ = 0 the longitudinal modes have their shift for that direction.", "Wavevectors q are in the reciprocal axes of the conventional cell.", "The remaining notes are on the crystal's structure and ground state.", "The gap of a halide in r²SCAN is typically 25 to 35% too narrow, by our tests."], "caution": "The crystal's structure or ground state is in some doubt; see the notes after the results.", "values": {"has_imaginary_modes": false, "highest_frequency_cm-1": 699, "optical_frequencies_at_gamma_cm-1": [95, 99, 112, 120, 124, 129, 145, 146, 146, 162, 170, 176, 180, 180, 181, 193, 206, 209, 210, 223, 229, 232, 239, 245, 259, 260, 271, 305, 309, 315, 320, 323, 326, 333, 346, 348, 353, 355, 356, 393, 399, 399, 400, 405, 409, 424, 425, 447, 477, 551, 560, 588, 588, 591, 607, 611, 642], "highest_longitudinal_frequency_at_gamma_cm-1": 699, "frequencies_at_zone_boundary_cm-1": {"q = (0, 0, 1/2)": [75, 75, 83, 83, 106, 106, 120, 120, 127, 127, 134, 134, 163, 163, 172, 172, 190, 190, 201, 201, 216, 216, 226, 226, 242, 242, 257, 257, 264, 264, 315, 315, 320, 320, 334, 334, 348, 348, 353, 353, 366, 366, 396, 396, 409, 409, 415, 415, 432, 432, 439, 439, 558, 558, 595, 595, 598, 598, 675, 675], "q = (0, 1/2, 0)": [84, 84, 103, 103, 112, 112, 123, 123, 127, 127, 141, 141, 161, 161, 181, 181, 182, 182, 202, 202, 204, 204, 229, 229, 237, 237, 259, 259, 270, 270, 316, 316, 323, 323, 332, 332, 340, 340, 349, 349, 384, 384, 390, 390, 413, 413, 420, 420, 433, 433, 441, 441, 558, 558, 578, 578, 615, 615, 666, 666], "q = (1/2, 0, 1/2)": [86, 86, 104, 104, 109, 109, 123, 123, 132, 132, 140, 140, 152, 152, 181, 181, 188, 188, 192, 192, 198, 198, 226, 226, 241, 241, 251, 251, 270, 270, 314, 314, 322, 322, 334, 334, 343, 343, 353, 353, 383, 383, 388, 388, 405, 405, 421, 421, 433, 433, 451, 451, 558, 558, 577, 577, 617, 617, 664, 664], "q = (0, 1/2, 1/2)": [87, 87, 90, 90, 91, 91, 109, 109, 139, 139, 154, 154, 173, 173, 177, 177, 195, 195, 199, 199, 204, 204, 218, 218, 238, 238, 263, 263, 275, 275, 308, 308, 323, 323, 329, 329, 345, 345, 357, 357, 390, 390, 400, 400, 413, 413, 417, 417, 420, 420, 446, 446, 564, 564, 577, 577, 582, 582, 686, 686], "q = (1/2, 0, 0)": [88, 89, 94, 94, 100, 102, 104, 118, 134, 144, 150, 151, 159, 167, 173, 174, 179, 182, 189, 195, 203, 217, 217, 224, 230, 238, 250, 270, 273, 280, 304, 310, 318, 321, 332, 336, 343, 344, 361, 362, 388, 393, 395, 402, 405, 405, 421, 421, 424, 425, 447, 453, 564, 565, 573, 577, 583, 590, 682, 684], "q = (1/2, 1/2, 1/2)": [94, 94, 97, 97, 108, 108, 128, 128, 134, 134, 150, 150, 172, 172, 180, 180, 189, 189, 193, 193, 199, 199, 241, 241, 248, 248, 250, 250, 271, 271, 296, 296, 310, 310, 319, 319, 327, 327, 339, 339, 359, 359, 399, 399, 421, 421, 430, 430, 439, 439, 474, 474, 552, 552, 604, 604, 613, 613, 636, 636], "q = (1/2, 1/2, 0)": [101, 101, 104, 104, 118, 118, 128, 128, 132, 132, 139, 139, 161, 161, 176, 176, 194, 194, 195, 195, 207, 207, 226, 226, 236, 236, 261, 261, 269, 269, 300, 300, 312, 312, 316, 316, 340, 340, 351, 351, 379, 379, 402, 402, 408, 408, 425, 425, 440, 440, 448, 448, 555, 555, 617, 617, 619, 619, 626, 626]}, "dispersion_cm-1": {"(ζ, 0, 0)": {"ζ = 0": [0, 0, 0, 95, 99, 116, 120, 124, 129, 145, 146, 146, 162, 170, 176, 179, 181, 188, 206, 209, 210, 218, 223, 229, 232, 239, 245, 259, 265, 271, 305, 309, 318, 320, 323, 333, 343, 346, 353, 355, 356, 393, 395, 399, 399, 400, 407, 419, 424, 442, 447, 477, 551, 560, 588, 591, 607, 607, 642, 694], "ζ = 1/4*": [61, 62, 102, 104, 106, 107, 116, 127, 127, 132, 143, 144, 151, 166, 172, 174, 182, 185, 190, 201, 207, 210, 220, 227, 235, 247, 253, 255, 268, 270, 313, 315, 324, 325, 337, 337, 340, 342, 353, 354, 359, 387, 394, 401, 401, 405, 421, 423, 425, 436, 440, 460, 556, 560, 585, 586, 594, 610, 654, 689], "ζ = 1/2": [88, 89, 94, 94, 100, 102, 104, 118, 134, 144, 150, 151, 159, 167, 173, 174, 179, 182, 189, 195, 203, 217, 217, 224, 230, 238, 250, 270, 273, 280, 304, 310, 318, 321, 332, 336, 343, 344, 361, 362, 388, 393, 395, 402, 405, 405, 421, 421, 424, 425, 447, 453, 564, 565, 573, 577, 583, 590, 682, 684]}, "(0, ζ, 0)": {"ζ = 0": [0, 0, 0, 95, 103, 112, 120, 124, 129, 145, 146, 147, 162, 174, 176, 179, 180, 188, 193, 206, 209, 223, 228, 232, 235, 239, 248, 259, 260, 271, 309, 310, 315, 320, 323, 326, 346, 348, 353, 355, 356, 393, 396, 399, 399, 405, 409, 421, 425, 429, 447, 477, 551, 560, 588, 591, 606, 611, 642, 690], "ζ = 1/4*": [46, 61, 85, 101, 104, 104, 120, 127, 136, 136, 142, 148, 160, 168, 173, 175, 182, 187, 202, 203, 205, 211, 220, 233, 238, 239, 256, 259, 262, 270, 311, 318, 324, 325, 328, 332, 341, 342, 349, 355, 359, 391, 393, 400, 403, 405, 421, 423, 428, 429, 445, 455, 553, 560, 582, 595, 601, 632, 632, 685], "ζ = 1/2": [84, 84, 103, 103, 112, 112, 123, 123, 127, 127, 141, 141, 161, 161, 181, 181, 182, 182, 202, 202, 204, 204, 229, 229, 237, 237, 259, 259, 270, 270, 316, 316, 323, 323, 332, 332, 340, 340, 349, 349, 384, 384, 390, 390, 413, 413, 420, 420, 433, 433, 441, 441, 558, 558, 578, 578, 615, 615, 666, 666]}, "(0, 0, ζ)": {"ζ = 0": [0, 0, 0, 95, 99, 120, 121, 124, 129, 145, 146, 146, 165, 170, 176, 179, 181, 193, 206, 209, 210, 221, 223, 229, 232, 240, 245, 259, 260, 271, 305, 309, 320, 321, 323, 327, 333, 346, 353, 355, 356, 393, 399, 399, 400, 405, 406, 419, 424, 440, 447, 477, 551, 560, 588, 588, 604, 607, 642, 699], "ζ = 1/4*": [41, 44, 64, 94, 98, 111, 117, 122, 131, 137, 137, 152, 164, 166, 171, 177, 181, 194, 203, 205, 212, 219, 225, 227, 237, 241, 252, 259, 261, 268, 310, 313, 318, 322, 327, 330, 340, 347, 352, 354, 355, 394, 394, 397, 401, 404, 414, 419, 421, 436, 442, 463, 553, 560, 590, 591, 601, 604, 653, 693], "ζ = 1/2": [75, 75, 83, 83, 106, 106, 120, 120, 127, 127, 134, 134, 163, 163, 172, 172, 190, 190, 201, 201, 216, 216, 226, 226, 242, 242, 257, 257, 264, 264, 315, 315, 320, 320, 334, 334, 348, 348, 353, 353, 366, 366, 396, 396, 409, 409, 415, 415, 432, 432, 439, 439, 558, 558, 595, 595, 598, 598, 675, 675]}}, "density_of_states": {"bin_width_cm-1": 40, "percent_of_modes": [0, 1, 10, 10, 12, 9, 8, 5, 12, 5, 11, 3, 0, 3, 4, 3, 2, 1]}, "mean_frequency_cm-1": 305, "mean_frequency_by_element_cm-1": {"Na": 184, "Li": 349, "Al": 472, "F": 311}, "debye_temperature_of_the_mean_frequency_K": 585, "widest_gap_cm-1": 74, "branch_groups": [{"branches": 30, "range_cm-1": [0, 280], "kinetic_energy_percent": {"F": 56, "Na": 38}}, {"branches": 22, "range_cm-1": [295, 477], "kinetic_energy_percent": {"F": 69, "Li": 24}}, {"branches": 2, "range_cm-1": [551, 565], "kinetic_energy_percent": {"F": 95}}, {"branches": 6, "range_cm-1": [573, 699], "kinetic_energy_percent": {"Al": 59, "F": 38}}], "zero_point_energy_meV_per_atom": 56.8, "vibrational_free_energy_meV_per_atom": {"50 K": 57, "100 K": 55, "200 K": 45, "298 K": 27, "600 K": -67, "1000 K": -249}, "vibrational_entropy_J_per_K_mol_atoms": {"50 K": 1.1, "100 K": 5.1, "200 K": 14.1, "298 K": 21.6, "600 K": 37.2, "1000 K": 49.5}, "isochoric_heat_capacity_J_per_K_mol_atoms": {"50 K": 3.0, "100 K": 9.0, "200 K": 16.9, "298 K": 20.4, "600 K": 23.6, "1000 K": 24.4}, "isochoric_specific_heat_at_298_K_J_per_g_K": 1.05, "mean_on_site_force_constant_N_per_m": {"Na": 53, "Li": 52, "Al": 416, "F": 133}, "rms_displacement_along_one_axis_at_298_K_Å": {"Na": 0.122, "Li": 0.12, "Al": 0.079, "F": 0.107}, "rms_displacement_along_one_axis_at_0_K_Å": {"Na": 0.068, "Li": 0.087, "Al": 0.045, "F": 0.063}, "rms_displacement_by_axis_at_298_K_Å": {"Na": {"a": 0.119, "b": 0.12, "c": 0.124}, "Li": {"a": 0.122, "b": 0.122, "c": 0.117}, "Al": {"a": 0.08, "b": 0.079, "c": 0.079}, "F": {"a": 0.107, "b": 0.107, "c": 0.107}}}, "structure": {"cell": {"a": 5.222, "b": 5.338, "c": 9.063, "beta": 125.05}, "sites": [["Na", "4e", 0.239, 0.0468, 0.7497], ["Li", "2a", 0, 0, 0], ["Al", "2d", 0.5, 0, 0.5], ["F", "4e", 0.1816, 0.1935, 0.4605], ["F", "4e", 0.2674, 0.7225, 0.457], ["F", "4e", 0.3432, 0.0217, 0.2636]], "relaxed_in": "r²SCAN", "starting_structure": "a measured one from the Crystallography Open Database"}, "ground_state": {"method": "r²SCAN", "program": "dft", "energy_above_hull_meV_per_atom": 0, "magnetic_order": "none"}, "notes_on_the_results": {"notes": ["The zone's boundary is listed only where a wave doubles the cell. The softest mode there has 59% of its kinetic energy on F, 25% on Na and 14% on Al, and moves the atoms mostly along a.", "The remaining notes are on the crystal's structure and ground state.", "Learned potentials relaxed some other structures of this formula and put them higher, and DFT didn't calculate them, so one may still be lower."]}, "run_times": {"this_property": ["r²SCAN single point, 37 runs (20 atoms, 64 k-points): 16 to 24 s each on 4 vCPUs (AMD EPYC), summing to 13 min.", "r²SCAN single point, 108 runs (40 atoms, 32 k-points): 7 to 17 s each on 16 vCPUs (AMD EPYC), summing to 23 min.", "r²SCAN DFPT permittivity and Born charges with their ground state (20 atoms, 48 k-points, further k-points of its own for the field's response): 15 s on 16 vCPUs (AMD EPYC).", "phonopy, phonon spectrum and thermal properties from given force constants (20 atoms): 6 s on 4 vCPUs (AMD EPYC).", "phonopy, phonon density of states from given force constants (20 atoms): 3 s on 4 vCPUs (AMD EPYC).", "phonopy, phonon dispersion from given force constants (20 atoms): 2 s on 4 vCPUs (AMD EPYC).", "Together these used 7.0 vCPU-hours."]}}